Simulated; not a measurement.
{"formula": "CsRb3Cd2Pb2", "space_group": "Pm", "property": "band gap", "method": {"name": "HSE06, without phonons or spin–orbit coupling, but for the values that name the coupling", "program": "dft", "known_error": "In our tests on 27 semiconductors to which it gave under 1 eV, HSE06 missed the measured gap by 0.2 eV on average."}, "notes": ["The change that spin–orbit coupling makes to the gap is from HSE06 made self-consistent with it.", "In our tests on 16 gaps under 4 eV, HSE06 with the coupling was 0.2 eV narrower than measured on average, and it can be 1 eV narrower in an ionic crystal.", "Coordinates of k are in the reciprocal axes of the conventional cell."], "structure": {"cell": {"a": 7.209, "b": 6.87, "c": 7.459, "beta": 105.98}, "sites": [["Cs", "1a", 0, 0, 0], ["Rb", "1a", 0.3428, 0, 0.6641], ["Rb", "1b", 0.0606, 0.5, 0.3582], ["Rb", "1b", 0.7134, 0.5, 0.6928], ["Cd", "2c", 0.5341, 0.2499, 0.1785], ["Pb", "1a", 0.7776, 0, 0.4476], ["Pb", "1b", 0.2792, 0.5, 0.9189]], "relaxed_in": "r²SCAN", "starting_structure": "a calculated one from the Open Quantum Materials Database"}, "values": {"band_gap_eV": 0.4, "gap_type": "indirect", "valence_top_at": "zone-boundary point k = (0.5, 0, −0.5)", "conduction_bottom_at": "Γ", "least_direct_gap_eV": 0.54, "least_direct_gap_at": "Γ", "band_gap_with_spin_orbit_eV": 0.35, "least_direct_gap_with_spin_orbit_eV": 0.61}, "ground_state": {"method": "r²SCAN", "program": "dft", "energy_above_hull_meV_per_atom": 2, "band_gap_eV": 0.34, "band_gap_with_spin_orbit_eV": 0.3, "magnetic_order": "none"}, "notes_on_the_results": {"notes": ["The coupling changes the ground state's gap by at most a third, and on average narrows its direct gaps by under a third of the least one, so the bands are taken not to be inverted by it."]}, "run_times": {"this_property": ["HSE06 single point with band energies, 3 runs (8 atoms): from 30 s (40 k-points, bands at 5 k-points) to 37 s (3×3×3 k-mesh, bands at 8 k-points) on 16 vCPUs, summing to 99 s.", "HSE06+SOC single point with band energies (8 atoms, 3×3×3 k-mesh, bands at 3 k-points): 2.8 min on 32 vCPUs (Intel Xeon).", "Together these used 1.9 vCPU-hours."]}}